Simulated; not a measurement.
{"formula": "NbS2", "space_group": "Cmcm", "property": "band gap", "method": {"name": "HSE06, without phonons or spin–orbit coupling", "program": "dft", "known_error": "In our one test on a magnet of a 4d or 5d metal HSE06's gap was about 2 eV wider than the measured one, and in 44 magnetic insulators of 3d metals it missed by 0.7 eV on average."}, "notes": ["Whether the gap is direct is judged in the zone of the magnetic cell, which is 4 times as large as the crystal's primitive cell and folds its bands.", "An atomic sphere holds only a third to three quarters of a 4d or 5d ion's spin.", "The remaining notes are on the crystal's structure and ground state.", "A crystal with this formula and space group has been made, but this one began from another, predicted structure, and needn't have the same arrangement of atoms.", "The crystal's structure is within 0.1 Å of space group P6_3/mmc.", "r²SCAN+rVV10 can choose the wrong magnetic order, or give one to a crystal that really has none."], "caution": "Some of these results are doubtful; see the notes after them.", "values": {"band_gap_eV": 0.49, "gap_type": "indirect", "least_direct_gap_eV": 0.64, "sizes_of_the_largest_moments_within_atomic_spheres_μB": {"Nb": 0.49}}, "measured": ["Measured on NbS2 (phase not stated): band gap 0 eV (a metal, no gap).", "Measured on NbS2 (P63/mmc): band gap 0 eV (a metal, no gap)."], "structure": {"cell": {"a": 3.337, "b": 5.793, "c": 12.149}, "sites": [["Nb", "4c", 0, 0.0026, 0.25], ["S", "8f", 0, 0.3341, 0.1217]], "relaxed_in": "r²SCAN+rVV10", "starting_structure": "a calculated one from the Alexandria database"}, "ground_state": {"method": "r²SCAN+rVV10", "program": "dft", "energy_above_hull_meV_per_atom": 0, "band_gap_eV": 0.06, "magnetic_order": "antiferromagnetic", "kind_of_order_is_decided_in_this_method": false}, "notes_on_the_results": {"notes": ["HSE06 can hold up moments and open a false gap in a compound of a 4d or 5d metal that is really a metal, as many ruthenates and molybdates are.", "The remaining notes are on the crystal's structure and ground state.", "The crystal's relaxation began in space group P6_3/mmc with 6 atoms in the primitive cell, and didn't keep that symmetry.", "The magnetic order is undecided, since the lowest states are too close to rank with confidence. DFT often gives a metal weak moments that the real one lacks, so this one's may not be real.", "Calculated moments can open a gap as narrow as this crystal's in one that is really a metal, as r²SCAN's do in TaSe₂, though a real gap may also be wider."]}, "run_times": {"this_property": ["HSE06 single point with band energies, 3 runs (24 atoms, 24 k-points, spin-polarised): from 79 s (bands at 6 k-points) to 1.8 min (bands at 10 k-points) on 16 vCPUs (AMD EPYC), summing to 4.5 min.", "PBEsol+U single point (24 atoms, 6 k-points, spin-polarised): 9 s on 4 vCPUs (AMD EPYC).", "HSE06 single point (24 atoms, 24 k-points, spin-polarised): 30 s on 16 vCPUs (AMD EPYC).", "Together these used 80 vCPU-minutes."]}}